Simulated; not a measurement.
{"molecule": "ZrH2Cl", "what": "How chlorodihydridozirconium ionises, takes up an electron and breaks into ions, in the gas", "formula": "H2ClZr", "about": "Each species is calculated as one molecule in vacuum, in its lowest form found. Molecules are chosen to fill series, and some have never been made.", "series": ["The ions of MH2Cl, in the gas", "The ions of ZrClX2, in the gas", "The ions of ZrH2X, in the gas", "The ions of ZrHₙCl, in the gas", "The ions of ZrH₃₋ₙClₙ, in the gas", "The ions of ZrH2Clₙ, in the gas", "Ions by the loss of H from MH2Cl, in the gas", "Ions by the loss of X from ZrClX2, in the gas", "Ions by the loss of H from ZrH2X, in the gas", "Ions by the loss of H from ZrHₙCl, in the gas", "Ions by the loss of H from ZrH₃₋ₙClₙ, in the gas", "Ions by the loss of H from ZrH2Clₙ, in the gas", "Ions by the loss of Cl from MH2Cl, in the gas", "Ions by the loss of Cl from ZrClX2, in the gas", "Ions by the loss of X from ZrH2X, in the gas", "Ions by the loss of Cl from ZrHₙCl, in the gas", "Ions by the loss of Cl from ZrH₃₋ₙClₙ, in the gas"], "method": {"program": "PySCF 2.15.1, with density fitting. Our own code converges most of its orbitals, by direct minimisation, moves the atoms, and does some of its sums in a faster order.", "structures": "Relaxed in ωB97X-D3(BJ) and def2-TZVP (def2-SVP on C and H past 12 atoms), with core potentials beyond Kr, and with diffuse s and p functions for an anion. Differences of its forces gave the harmonic vibrations. Hirshfeld's charges and spins rest on spherical, spin-restricted Hartree–Fock atoms in their ground configurations, with fractional fillings.", "search": "A neutral's shapes, conformers and spins were searched with the learned potential OrbMol-v2, and then with DFT. Each ion was relaxed in its likely spins, first in def2-SVP, from the neutral's structure, from forms that the potential proposed and, with up to 8 atoms, from stretched and bent ones. It's the lowest form that any start reached, even if its bonds changed. Other isomers weren't searched for, and may lie lower.", "energies": "Differences of single points on those structures, with all electrons and scalar relativity (X2C), in x2c-TZVPPall with diffuse s, p and d functions (on H, x2c-TZVPall with a diffuse s). Each electronic state is the lowest found in ωB97X-D3(BJ), and the other methods start from it. Open shells are unrestricted, and so is a singlet where that was found to lower it. The main method is ωB97M-V, whose VV10 term is added after convergence, and B2GP-PLYP is a double hybrid. Each species has the spin that is lowest in ωB97M-V, unless all three other functionals put another lower. PBE0, and r²SCAN more so, tend to spread a hole or an extra electron too widely, which makes such ions too stable. An anion counts only if it holds its electron, in ωB97M-V and at its own structure, since the energy of one that doesn't depends on the basis.", "CCSD(T)": "On BHandHLYP's determinant of the same state, in x2c-QZVPPall with diffuse s to f functions (on H, x2c-TZVPPall with diffuse s and p). The empty orbitals are cut to the natural ones with fillings over about 10⁻⁴, and MP2 adds the rest. The valence is correlated, with the outer core of groups 1 to 12 and the filled d shell of groups 13 and 14. It isn't extrapolated to a complete basis.", "shared_terms": "Every method's value includes the same spin–orbit shift, from two-component X2C with Boettger's screening, in a split-valence basis, with 30% exact and 70% non-collinear Slater exchange, whose spin part is scaled where a transition metal's spin would otherwise change. In tests that scaling itself lowered a state by up to 0.14 eV (2% of an ionisation energy), and which states had it isn't recorded. The shift can also miss much of a degenerate level's lowering, which matters most in small radicals of heavy metals. Adiabatic values and thresholds are for 0 K, with the same unscaled zero-point energies. Vertical ones have none. An affinity is positive where the anion lies below the neutral.", "neutrals_whose_search_was_refined_in_PBE0-D3(BJ)_in_dft": ["ZrH2"]}, "checks_against_measurements": ["On 24 measured vertical ionisation energies of transition metals' compounds (d⁰ and d¹⁰ halides and oxides, metallocenes and two carbonyls), ωB97M-V is off by a mean of 0.22 eV (2.3%), which passes the limit of 5% that was set beforehand, as do its trends. It had no case like this one, so this counts as unchecked.", "On 23 measured adiabatic ionisation energies of transition metals' compounds (small oxides, carbonyls, Cp compounds and three monofluorides), ωB97M-V is off by a mean of 0.22 eV (2.9%), which passes the limit of 5% that was set beforehand, as do its trends. It had no case like this one, so this counts as unchecked.", "On 36 measured adiabatic electron affinities of transition metals' compounds (mostly oxides and carbonyls, with only two halides), ωB97M-V is off by a mean of 0.20 eV (9.8%), which passes the limit of 12% that was set beforehand, as do its trends. It had no case like this one, so this counts as unchecked.", "On 14 measured vertical detachment energies (two thirds of them of metal halides' closed-shell anions), ωB97M-V is off by a mean of 0.13 eV (2.7%), but that is too few to judge. It gave no value for 1 more. Its mean signed error is -2.0%, and its largest is 0.22 eV. Its differences between related molecules are 17% off, and 5 of the 5 that are clearly not zero have the right sign. The other methods' mean errors are PBE0-D3(BJ) 11.1% on 14, r²SCAN-D4 15.0% on 14, B2GP-PLYP-D3(BJ) 5.4% on 14, CCSD(T) 1.2% on 14.", "On 16 measured thresholds of dissociative ionisation (of halomethanes, three hydrides and three carbonyls), ωB97M-V is off by a mean of 0.25 eV (2.1%), which passes the limit of 3% that was set beforehand, as do its trends. It had no case like this one, so this counts as unchecked.", "Vertical affinities and the other thresholds have no check of their own."], "check_of_the_search": "120 of these molecules, of up to 25 atoms, were drawn at random and calculated again from other starts, with twice the search. Of 63 main-group ones, 59 kept their ionisation energies and adiabatic affinity within 0.05 eV (about 0.5% of an ionisation energy), and in 1 a value changed by over 0.2 eV or only one search found the ion. Of 57 with a transition metal, 54 kept their ionisation energies and adiabatic affinity within 0.05 eV (about 0.5% of an ionisation energy), and in none a value changed by over 0.2 eV or only one search found the ion.", "check_in_a_second_code": "Psi4 1.11 repeated ωB97M-V's single points for 56 small molecules drawn at random, from its own first guess and with no search for the electronic state. Of 99 adiabatic ionisation energies and affinities, 88 agree within 0.02 eV (about 0.2% of an ionisation energy, or 1% of an affinity), and 9 differ by over 0.1 eV. In 8 of those Psi4's total energies are the higher, as they would be if it stopped in a higher state. The median difference is 0.3 meV. ", "doubts": ["Some of these results are doubtful; see the notes after them."], "ionisation": {"vertical_ionisation_energy": {"eV": {"ωB97M-V": 7.89, "PBE0-D3(BJ)": 7.9, "r²SCAN-D4": 7.89, "B2GP-PLYP-D3(BJ)": 7.92, "CCSD(T)": 7.91}, "agreement": "They agree on its sign, and span 0.03 eV (0% of ωB97M-V's).", "of_which_eV": {"spin–orbit": 0.0}}, "adiabatic_ionisation_energy": {"eV": {"ωB97M-V": 7.49, "PBE0-D3(BJ)": 7.48, "r²SCAN-D4": 7.48, "B2GP-PLYP-D3(BJ)": 7.49, "CCSD(T)": 7.49}, "agreement": "They agree on its sign, and span 0.01 eV (0% of ωB97M-V's).", "of_which_eV": {"zero-point": 0.06, "spin–orbit": 0.0}}, "the_ion's_relaxation_from_the_neutral's_structure_in_ωB97M-V_eV": -0.46, "the_orbital_that_is_emptied_in_ωB97M-V": {"percent_on": {"Zr 4d": 69, "Zr 5s": 24, "beyond the free atoms' filled and partly filled shells": 5}, "rms_radius_Å": 1.5, "without_that_electron_it_is_a": "singlet"}}, "attachment": {"vertical_electron_affinity": {"eV": {"ωB97M-V": 0.85, "PBE0-D3(BJ)": 0.94, "r²SCAN-D4": 0.96, "B2GP-PLYP-D3(BJ)": 0.78, "CCSD(T)": 0.84}, "agreement": "They agree on its sign, and span 0.18 eV (21% of ωB97M-V's).", "of_which_eV": {"spin–orbit": 0.0}}, "adiabatic_electron_affinity": {"eV": {"ωB97M-V": 1.06, "PBE0-D3(BJ)": 1.11, "r²SCAN-D4": 1.14, "B2GP-PLYP-D3(BJ)": 0.97, "CCSD(T)": 1.03}, "agreement": "They agree on its sign, and span 0.17 eV (16% of ωB97M-V's).", "of_which_eV": {"zero-point": 0.05, "spin–orbit": 0.0}}, "anion's_vertical_detachment_energy": {"eV": {"ωB97M-V": 1.22, "PBE0-D3(BJ)": 1.29, "r²SCAN-D4": 1.32, "B2GP-PLYP-D3(BJ)": 1.14, "CCSD(T)": 1.19}, "agreement": "They agree on its sign, and span 0.18 eV (15% of ωB97M-V's).", "of_which_eV": {"spin–orbit": 0.0}}, "the_ion's_relaxation_from_the_neutral's_structure_in_ωB97M-V_eV": -0.16, "the_extra_electron's_orbital_in_the_relaxed_anion_in_ωB97M-V": {"percent_on": {"Zr 4d": 98}, "rms_radius_Å": 1.5, "without_that_electron_it_is_a": "doublet"}}, "breaking": {"a_threshold_is": "The least energy that an electron has to bring, for two parts at rest in their lowest forms. An ion can appear later than that, since no barrier or rate of breaking is calculated, and attachment happens only at the molecule's resonances, which aren't calculated either. A negative threshold means that the step gives out energy. To break a bond into neutrals or an ion pair, an electron usually has to excite the molecule first, which can take several eV more than the energy given. Only the breaks that are listed were calculated, and another, such as one within a ligand or the loss of H2 or HX, may need less.", "breaks": [{"parts": [{"species": "ZrHCl", "name": "chlorohydridozirconium", "spins": {"ZrHCl": "triplet", "ZrHCl⁺": "doublet", "ZrHCl⁻": "doublet"}, "in_ωB97M-V_eV": {"adiabatic ionisation energy": 7.01, "adiabatic electron affinity": 1.12}}, {"species": "H", "name": "hydrogen atom", "spins": {"H": "doublet", "H⁺": "singlet", "H⁻": "singlet"}, "in_ωB97M-V_eV": {"adiabatic ionisation energy": 13.45, "adiabatic electron affinity": 0.76}}], "thresholds": [{"bond dissociation energy at 0 K": "ZrH2Cl → ZrHCl + H", "eV": {"ωB97M-V": 3.14, "PBE0-D3(BJ)": 2.97, "r²SCAN-D4": 3.0, "B2GP-PLYP-D3(BJ)": 3.07, "CCSD(T)": 3.17}, "agreement": "They agree on its sign, and span 0.20 eV (6% of ωB97M-V's).", "of_which_eV": {"zero-point": -0.14, "spin–orbit": -0.01}}, {"dissociative ionisation": "e⁻ + ZrH2Cl → ZrHCl⁺ + H + 2 e⁻", "eV": {"ωB97M-V": 10.15, "PBE0-D3(BJ)": 10.05, "r²SCAN-D4": 10.1, "B2GP-PLYP-D3(BJ)": 10.09, "CCSD(T)": 10.19}, "agreement": "They agree on its sign, and span 0.14 eV (1% of ωB97M-V's).", "of_which_eV": {"zero-point": -0.12, "spin–orbit": 0.0}, "dissociation_energy_of_ZrH2Cl⁺_into_these_in_ωB97M-V_eV": 2.66}, {"dissociative ionisation": "e⁻ + ZrH2Cl → ZrHCl + H⁺ + 2 e⁻", "eV": {"ωB97M-V": 16.59, "PBE0-D3(BJ)": 16.61, "r²SCAN-D4": 16.61, "B2GP-PLYP-D3(BJ)": 16.64, "CCSD(T)": 16.77}, "agreement": "They agree on its sign, and span 0.18 eV (1% of ωB97M-V's).", "of_which_eV": {"zero-point": -0.14, "spin–orbit": -0.01}, "dissociation_energy_of_ZrH2Cl⁺_into_these_in_ωB97M-V_eV": 9.1}, {"dissociative attachment": "e⁻ + ZrH2Cl → ZrHCl⁻ + H", "eV": {"ωB97M-V": 2.02, "PBE0-D3(BJ)": 2.05, "r²SCAN-D4": 2.05, "B2GP-PLYP-D3(BJ)": 2.02, "CCSD(T)": 1.95}, "agreement": "They agree on its sign, and span 0.10 eV (5% of ωB97M-V's).", "of_which_eV": {"zero-point": -0.17, "spin–orbit": -0.03}, "dissociation_energy_of_ZrH2Cl⁻_into_these_in_ωB97M-V_eV": 3.08}, {"dissociative attachment": "e⁻ + ZrH2Cl → ZrHCl + H⁻", "eV": {"ωB97M-V": 2.38, "PBE0-D3(BJ)": 2.38, "r²SCAN-D4": 2.32, "B2GP-PLYP-D3(BJ)": 2.56, "CCSD(T)": 2.45}, "agreement": "They agree on its sign, and span 0.24 eV (10% of ωB97M-V's).", "of_which_eV": {"zero-point": -0.14, "spin–orbit": -0.01}, "dissociation_energy_of_ZrH2Cl⁻_into_these_in_ωB97M-V_eV": 3.43}, {"ion pair": "e⁻ + ZrH2Cl → ZrHCl⁺ + H⁻ + e⁻", "eV": {"ωB97M-V": 9.39, "PBE0-D3(BJ)": 9.46, "r²SCAN-D4": 9.42, "B2GP-PLYP-D3(BJ)": 9.58, "CCSD(T)": 9.47}, "agreement": "They agree on its sign, and span 0.19 eV (2% of ωB97M-V's).", "of_which_eV": {"zero-point": -0.12, "spin–orbit": 0.0}}]}, {"parts": [{"species": "ZrH2", "name": "zirconium dihydride", "spins": {"ZrH2": "triplet", "ZrH2⁺": "doublet", "ZrH2⁻": "doublet"}, "in_ωB97M-V_eV": {"adiabatic ionisation energy": 6.87, "adiabatic electron affinity": 0.7}}, {"species": "Cl", "name": "chlorine atom", "spins": {"Cl": "doublet", "Cl⁺": "triplet", "Cl⁻": "singlet"}, "in_ωB97M-V_eV": {"adiabatic ionisation energy": 12.99, "adiabatic electron affinity": 3.59}}], "thresholds": [{"bond dissociation energy at 0 K": "ZrH2Cl → ZrH2 + Cl", "eV": {"ωB97M-V": 5.35, "PBE0-D3(BJ)": 5.25, "r²SCAN-D4": 5.29, "B2GP-PLYP-D3(BJ)": 5.39, "CCSD(T)": 5.4}, "agreement": "They agree on its sign, and span 0.15 eV (3% of ωB97M-V's).", "of_which_eV": {"zero-point": -0.05, "spin–orbit": -0.04}}, {"dissociative ionisation": "e⁻ + ZrH2Cl → ZrH2⁺ + Cl + 2 e⁻", "eV": {"ωB97M-V": 12.22, "PBE0-D3(BJ)": 12.28, "r²SCAN-D4": 12.45, "B2GP-PLYP-D3(BJ)": 12.35, "CCSD(T)": 12.37}, "agreement": "They agree on its sign, and span 0.23 eV (2% of ωB97M-V's).", "of_which_eV": {"zero-point": -0.02, "spin–orbit": -0.04}, "dissociation_energy_of_ZrH2Cl⁺_into_these_in_ωB97M-V_eV": 4.73}, {"dissociative ionisation": "e⁻ + ZrH2Cl → ZrH2 + Cl⁺ + 2 e⁻", "eV": {"ωB97M-V": 18.34, "PBE0-D3(BJ)": 18.22, "r²SCAN-D4": 18.32, "B2GP-PLYP-D3(BJ)": 18.28, "CCSD(T)": 18.3}, "agreement": "They agree on its sign, and span 0.12 eV (1% of ωB97M-V's).", "of_which_eV": {"zero-point": -0.05, "spin–orbit": -0.02}, "dissociation_energy_of_ZrH2Cl⁺_into_these_in_ωB97M-V_eV": 10.85}, {"dissociative attachment": "e⁻ + ZrH2Cl → ZrH2⁻ + Cl", "eV": {"ωB97M-V": 4.65, "PBE0-D3(BJ)": 4.64, "r²SCAN-D4": 4.66, "B2GP-PLYP-D3(BJ)": 4.81, "CCSD(T)": 4.54}, "agreement": "They agree on its sign, and span 0.27 eV (6% of ωB97M-V's).", "of_which_eV": {"zero-point": -0.09, "spin–orbit": -0.07}, "dissociation_energy_of_ZrH2Cl⁻_into_these_in_ωB97M-V_eV": 5.71}, {"dissociative attachment": "e⁻ + ZrH2Cl → ZrH2 + Cl⁻", "eV": {"ωB97M-V": 1.77, "PBE0-D3(BJ)": 1.73, "r²SCAN-D4": 1.72, "B2GP-PLYP-D3(BJ)": 1.88, "CCSD(T)": 1.88}, "agreement": "They agree on its sign, and span 0.16 eV (9% of ωB97M-V's).", "of_which_eV": {"zero-point": -0.05, "spin–orbit": 0.0}, "dissociation_energy_of_ZrH2Cl⁻_into_these_in_ωB97M-V_eV": 2.82}, {"ion pair": "e⁻ + ZrH2Cl → ZrH2⁺ + Cl⁻ + e⁻", "eV": {"ωB97M-V": 8.64, "PBE0-D3(BJ)": 8.76, "r²SCAN-D4": 8.88, "B2GP-PLYP-D3(BJ)": 8.84, "CCSD(T)": 8.84}, "agreement": "They agree on its sign, and span 0.24 eV (3% of ωB97M-V's).", "of_which_eV": {"zero-point": -0.02, "spin–orbit": 0.0}}]}], "notes": ["In ωB97M-V the lowest dissociative ionisation here is e⁻ + ZrH2Cl → ZrHCl⁺ + H + 2 e⁻, at 10.15 eV. It's the lowest in the other methods too.", "In ωB97M-V the lowest dissociative attachment here is e⁻ + ZrH2Cl → ZrH2 + Cl⁻, at 1.77 eV. It's the lowest in the other methods too."]}, "structures": [{"species": "ZrH2Cl", "spin": "doublet", "⟨S²⟩_in_ωB97M-V": 0.75, "starts_relaxed": {"by the learned potential": 16, "by DFT": 5}, "in_ωB97X-D3(BJ)": {"parts": [{"part": "Zr", "count": 1, "Hirshfeld_charge_e": 0.6, "Hirshfeld_spin": 0.98}, {"part": "H", "count": 2, "distances_Å": {"Zr–H": 1.869}, "Hirshfeld_charge_e": -0.2, "Hirshfeld_spin": 0.0}, {"part": "Cl", "count": 1, "distances_Å": {"Zr–Cl": 2.337}, "Hirshfeld_charge_e": -0.21, "Hirshfeld_spin": 0.02}], "angles_degrees": {"Cl–Zr–H": [120], "H–Zr–H": [119]}, "zero_point_energy_eV": 0.289, "harmonic_wavenumbers_cm⁻¹": "67i 339 392 661 1630 1648", "atoms_Å": "Zr 0.000 0.000 0.000; H 0.394 -1.821 0.142; H -1.712 0.523 -0.536; Cl 1.570 1.604 0.650"}}, {"species": "ZrH2Cl⁺", "spin": "singlet", "spins_relaxed": ["singlet", "triplet"], "starts_relaxed": {"by the learned potential": 24, "by DFT": 15}, "in_ωB97X-D3(BJ)": {"parts": [{"part": "Zr", "count": 1, "Hirshfeld_charge_e": 1.18}, {"part": "H", "count": 2, "distances_Å": {"Zr–H": 1.786}, "Hirshfeld_charge_e": -0.1}, {"part": "Cl", "count": 1, "distances_Å": {"Zr–Cl": 2.223}, "Hirshfeld_charge_e": 0.02}], "angles_degrees": {"Cl–Zr–H": [101], "H–Zr–H": [107]}, "zero_point_energy_eV": 0.347, "harmonic_wavenumbers_cm⁻¹": "385 427 489 560 1855 1877", "atoms_Å": "Zr 0.000 0.000 0.000; H 0.230 -1.540 0.874; H -1.665 0.551 0.336; Cl 1.182 1.391 1.268"}}, {"species": "ZrH2Cl⁻", "spin": "triplet", "⟨S²⟩_in_ωB97M-V": 2.0, "spins_relaxed": ["singlet", "triplet"], "electronic_energies_of_other_low_spins_over_this_one_eV": {"singlet": {"ωB97M-V": 0.11, "PBE0-D3(BJ)": 0.14, "r²SCAN-D4": 0.08, "B2GP-PLYP-D3(BJ)": 0.07, "note": "This is a mixture of spins (⟨S²⟩ is 0.70 in ωB97M-V), so the pure singlet's gap may differ much."}}, "starts_relaxed": {"by the learned potential": 40, "by DFT": 15}, "in_ωB97X-D3(BJ)": {"parts": [{"part": "Zr", "count": 1, "Hirshfeld_charge_e": -0.06, "Hirshfeld_spin": 1.9}, {"part": "H", "count": 2, "distances_Å": {"Zr–H": 1.959}, "Hirshfeld_charge_e": -0.28, "Hirshfeld_spin": 0.03}, {"part": "Cl", "count": 1, "distances_Å": {"Zr–Cl": 2.456}, "Hirshfeld_charge_e": -0.39, "Hirshfeld_spin": 0.04}], "angles_degrees": {"Cl–Zr–H": [126], "H–Zr–H": [107]}, "zero_point_energy_eV": 0.24, "harmonic_wavenumbers_cm⁻¹": "133 227 307 485 1305 1416", "atoms_Å": "Zr 0.000 0.000 0.000; H 0.256 -1.942 0.028; H -1.821 0.344 -0.639; Cl 1.654 1.695 0.652"}}], "notes_on_the_results": {"doubts": ["ZrH2Cl keeps 1 imaginary mode, of up to 67i cm⁻¹, which pushing the atoms that way didn't remove.", "The singlet of ZrH2Cl⁻ lies too close to its triplet to be sure of its spin.", "In the reference determinant of B2GP-PLYP-D3(BJ), ZrH2⁻ is a mixture of spins (⟨S²⟩ is 1.32, against 0.75 for a pure doublet), which makes B2GP-PLYP-D3(BJ) less sure."]}, "run_times": ["search over shapes, conformers and spins, with the learned potential OrbMol-v2, 2 runs (3 to 4 atoms): 9 to 11 s each on 4 vCPUs (AMD EPYC).", "ωB97X-D3(BJ) relaxations of a neutral species, with its vibrations, and its single points in four functionals and with spin–orbit coupling, and its ions at that structure, its Hartree–Fock orbitals and its dipole in small fields, in PySCF, 5 runs (1 to 4 atoms): 6 to 292 s each on 4 vCPUs (AMD EPYC, Intel Xeon).", "CCSD(T) in a quadruple-zeta basis, in PySCF, 3 runs (4 atoms): 32 to 182 s each on 8 vCPUs (AMD EPYC).", "search over the ions' shapes, conformers and spins, with the learned potential OrbMol-v2, 3 runs (3 to 4 atoms): 16 to 23 s each on 4 vCPUs (AMD EPYC).", "ωB97X-D3(BJ) relaxations of a cation, with its vibrations, and its single points in four functionals and with spin–orbit coupling, in PySCF, 5 runs (1 to 4 atoms): 4 to 183 s each on 4 vCPUs (AMD EPYC, Intel Xeon).", "ωB97X-D3(BJ) relaxations of an anion, with its vibrations, and its single points in four functionals and with spin–orbit coupling, in PySCF, 5 runs (1 to 4 atoms): 4 to 347 s each on 4 vCPUs (AMD EPYC, Intel Xeon).", "CCSD(T) in a quadruple-zeta basis, in PySCF, 12 runs (1 to 3 atoms): 4 to 238 s each on 4 vCPUs (AMD EPYC, Intel Xeon)."]}